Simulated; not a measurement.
{"formula": "AlCl3", "space_group": "C2/m", "property": "relaxed structure and ground state", "method": {"name": "r²SCAN-L", "program": "VASP 6.6.1", "in_general": "The crystal is relaxed with density functional theory in VASP, a plane-wave PAW code, using r²SCAN-L, a meta-GGA functional that takes the density's Laplacian in place of the orbitals' kinetic energy, with spin. DFT starts from a learned potential's guess (PET-MAD or PET-OMat) where that lies near the starting structure, and from the starting structure too where the guess goes far. A few collinear magnetic orders are tried wherever a moment survives, and the relaxation keeps the starting symmetry unless such an order lowers it. All this is at 0 K, for perfectly ordered crystals, without zero-point energy, spin–orbit coupling, a Hubbard U or long-range dispersion forces. VASP gives the energies, forces and stresses, and our own optimiser moves the atoms and the cell, with the stress corrected for the finite cutoff. With moments it converges badly in VASP at these settings. In our tests on 16 small magnets a tenth of its runs failed, and only four crystals had a result after four or more hours on 16 CPUs. Four elements that it doesn't take here converged in it to energies that seem too low by over 0.1 eV per atom, and a compound could do the same.", "caveats": ["In our tests this functional took one or more elements, which it isn't run on, to energies that seem too low by over 0.1 eV per atom. A compound could do the same."]}, "values": {"volume_Å3_per_atom": 22.82, "density_g_per_cm3": 2.43, "formation_energy_eV_per_atom": -1.717, "band_gap_eV": 5.65, "least_direct_gap_eV": 5.71, "magnetic_order": "none"}, "structure": {"cell": {"a": 5.939, "b": 10.281, "c": 6.281, "beta": 107.78}, "sites": [["Al", "4g", 0, 0.1666, 0], ["Cl", "4i", 0.2115, 0, 0.2218], ["Cl", "8j", 0.2492, 0.1796, 0.7794]], "relaxed_in": "r²SCAN-L", "starting_structure": "a measured one from the Crystallography Open Database", "before_relaxation": {"space_group": "C2/m", "cell": {"a": 5.914, "b": 10.234, "c": 6.148, "beta": 108.25}, "sites": [["Al", "4g", 0, 0.1662, 0], ["Cl", "4i", 0.2147, 0, 0.2263], ["Cl", "8j", 0.2482, 0.1787, 0.7752]]}}, "measured": ["Measured at an unlisted temperature: a = 5.914 Å, b = 10.234 Å, c = 6.148 Å and β = 108.25° (Zhurnal Neorganicheskoi Khimii 37, 266, 1992; COD 1535669). The relaxed volume is 3.3% larger. In the measured cell, the relaxed fractional coordinates put every atom within 0.03 Å of its measured place."], "notes_on_the_results": {"notes": ["Relaxed AlCl₃: space group C2/m, 8 atoms in the primitive cell, 22.82 Å³ per atom, 2.43 g/cm³", "Neighbours: Al has 6 Cl at 2.32 Å [AlCl₆ octahedron, angles 85 to 94°]. Cl1 has 2 Al at 2.32 Å (95° apart). Cl2 has 2 Al at 2.32 Å (95° apart). The shortest Al–Al distance is 3.42 Å.", "The strongest bonds, judged by their lengths, form layers, and the shortest contact between those is Cl–Cl at 3.80 Å.", "Formation energy: −1.717 eV per atom, from fcc Al (space group Fm-3m) and Cl₂ molecules.", "Magnetism: no moments survive from a start with parallel spins.", "Band gap (r²SCAN-L): 5.65 eV, indirect, from the zone-boundary point k = (0, 1, 0) to the zone-boundary point k = (0.5, 0.5, −0.5). The least direct gap is 5.71 eV, at the zone-boundary point k = (0, 1, 0). Here k is in the reciprocal axes of the conventional cell."]}, "run_times": {"this_calculation": ["VASP, r²SCAN-L single point (8 atoms, 3×3×3 k-mesh, spin-polarised, light settings): 1.9 min on 4 vCPUs (AMD EPYC).", "The learned potential PET-OMat, finite-difference Hessian to precondition DFT's relaxation, 2 runs (8 atoms): 13 to 18 s each on 4 vCPUs.", "VASP, r²SCAN-L relaxation, 2 runs (8 atoms): 2.2 min (3×3×3 k-mesh, 4 steps) and 2.5 min (5×5×5 k-mesh, 3 steps) on 16 vCPUs.", "VASP, r²SCAN-L single point with band energies (8 atoms, 60 k-points, bands at 143 k-points): 2.0 min on 16 vCPUs (Intel Xeon).", "Together these used 1.9 vCPU-hours."]}}